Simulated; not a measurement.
{"material": "Pnma Co₂Si(100) on F-43m AlP(110)", "family": "metals on semiconductors and insulators", "design": {"substrate": "AlP", "film": "Co2Si", "fit": 1}, "method": "One abrupt interface between two stoichiometric slabs in vacuum, at 0 K, with the film strained to the substrate. Indices are on the axes of each space group's standard setting. Each crystal was relaxed beforehand in r²SCAN+rVV10 in VASP. The learned potential PET-MAD ranked its faces and endings, and with D3 chose the arrangement, and but for magnetic metals and some other magnets set the film's thinning and inner displacements and each slab's far face, which DFT holds as they are. r²SCAN+rVV10 in our DFT code (PAW, 480 eV, dipole correction) relaxed up to 6 Å on each side of the interface, and the same atoms of each slab alone, for up to three pairs of endings. The values are those of the pair with the highest work of separation less the cost of its two cuts, which is the potential's less what the bare slabs gain in DFT. Band edges are those of the unstrained bulk crystals in HSE06, plus any spin–orbit shift from r²SCAN in VASP, lined up by the atoms' potentials in each slab's middle, and followed to the interface along any field there.", "check_against_measurements": {"summary": "The barriers were compared with published measurements on 249 pairs, whatever face was measured and with a pair's two barriers related by its measured gap, and were 0.45 eV off for electrons and 0.53 for holes (root mean square), with the largest misses on wide gaps. Their differences between two substrates under one metal beat predicting none, though for electrons only narrowly without the gaps of over 5 eV, but those between two metals on one substrate didn't: they were 0.44 eV off against 0.38, though 70% of those measured at 0.2 eV or more had the right sign. The works were compared with those of 62 pairs, mostly from liquid drops on ceramics or glass and then raised by 28% (the median by which the solid metals' calculated surface energies exceed their liquids' measured surface tensions), and were 0.76 J/m² too high on average, most of all on nitrides, SiC and diamond, and their differences were worse than predicting none (1.04 against 0.54 J/m²). The dipole is unchecked. Where two metals' barriers were calculated to differ by 0.65 eV or more, the measured difference was typically a third of that, so a ranking of metals is the calculation's, and may not hold in real contacts. The 25 electron barriers that were calculated at 0.6 eV or less, with 1.5 eV or more for holes, were 0.5 eV too low on average. About a fifth of the library was added after this comparison: most of its magnets, ordered alloys and semimetals, every crystal of over 24 atoms, and those with Pr, Nd or a noble gas. Eleven electron barriers with those metals, seven of them Cr's, were then 0.77 eV off, or 0.43 without Cr on BN, which was 2.2 eV too low. Three more were stopped unfinished.", "properties": {"electron barrier": {"bar": "missed, with an error in a change of substrate of 0.63 eV, against a bar of 0.40 and 1.31 for predicting no change", "least_change_taken_as_resolved": "0.65 eV"}, "hole barrier": {"bar": "missed, with an error in a change of substrate of 0.80 eV, against a bar of 0.40 and 1.71 for predicting no change", "least_change_taken_as_resolved": "0.8 eV"}}, "failed": {"a barrier's change between two metals on one substrate": "an error of 0.44 eV, against a bar of 0.40 and 0.38 for predicting no change", "work of separation": "an error in a change of 1.04 J/m², against a bar of 0.45 and 0.54 for predicting no change"}}, "known_limit": "Against measurements of liquid metals on crystals with a gap, this method's works of separation did worse than predicting no change. They are those of ideal, clean faces, and can be many times the measured ones, above all on diamond, SiC and nitrides. Our DFT code often warns that a k-mesh, which is shifted off Γ, lacks the crystal's symmetry. For 107 bulk crystals with that warning, the HSE06 gaps were within 0.1 eV of VASP's. Its effect on the slabs is untested.", "warnings": ["Co₂Si is taken to have no magnetic order, and so has no spin here, whether or not r²SCAN would give it a moment.", "Nothing tests how far the two crystals would react in time, or whether this interface could be grown. Other faces, endings or oxygen contents can give very different values."], "caution": "Some of these results are doubtful; see the notes after them.", "substrate": {"formula": "AlP", "space_group": "F-43m", "lattice_lengths_A": [5.464, 5.464, 5.464], "face": "(110)", "cells_in_the_ending": 1, "outer_planes_before_relaxing": "AlP, AlP at 1.9 Å", "on_the_relaxed_bare_face": "each element's outermost atom lies at a depth of 0.0 Å for P and 0.6 Å for Al", "hse06_gap_eV": 2.27, "r2scan_rvv10_gap_without_spin_orbit_coupling_eV": 1.86, "spin_orbit_coupling_included": false, "bare_ionisation_energy_eV": 6.28, "bare_electron_affinity_eV": 4.02}, "film": {"formula": "Co2Si", "space_group": "Pnma", "lattice_lengths_A": [4.798, 3.659, 6.982], "face": "(100)", "cells_in_the_ending": 1, "outer_planes_before_relaxing": "Co, Co at 0.4 Å, CoSi at 1.1 Å, CoSi at 1.7 Å", "on_the_relaxed_bare_face": "each element's outermost atom lies at a depth of 0.0 Å for Co and 0.8 Å for Si", "note": "The lattice lengths are the unstrained crystal's, and the bare levels the strained film's.", "bare_work_function_eV": 4.05}, "fit": "5 cells of Co₂Si(100) on 6 of AlP(110), with [011] along [1-10], in 126.6 Å² and 270 atoms; the film is strained by +2.0% and −2.8% in the plane and +0.6% along its normal", "values": {"electron_barrier_eV": 0.9, "hole_barrier_eV": 1.36, "work_of_separation_J_per_m2": 3.16, "shortest_distance_across_A": 2.11, "interface_dipole_eV": -0.87}, "standard_errors": {}, "definitions": {"electron_barrier_eV": "The substrate's conduction edge less the Fermi level.", "hole_barrier_eV": "The Fermi level less the substrate's valence edge.", "work_of_separation_J_per_m2": "The energy to part the interface into two relaxed slabs, with the film still strained.", "shortest_distance_across_A": "The shortest distance between an atom of the substrate and one of the film.", "interface_dipole_eV": "How far joining raises the film's levels against the substrate's, from where a common vacuum level puts them."}, "search": ["the learned potential PET-MAD, with D3's dispersion, relaxed 48 placings of 3 pairs of endings, and has a work of separation of 3.22 J/m² for this one", "AlP ends, before relaxing and in one cell of its face, in AlP, AlP at 1.9 Å", "Co₂Si ends, before relaxing and in one cell of its face, in Co, Co at 0.4 Å, CoSi at 1.1 Å, CoSi at 1.7 Å"], "other_endings": ["in the same DFT with Co₂Si ending in Co, CoSi at 0.7 Å, CoSi at 1.3 Å, Co at 2.0 Å, which ranks 0.64 J/m² behind: electron barrier 0.97 eV, hole barrier 1.30 eV, dipole −0.59 eV and work of separation 2.40 J/m², with a bare work function of 4.39 eV for Co₂Si and Co–P nearest across (its joined cell's furthest atom, of Al, moved 0.89 Å)", "in the same DFT with Co₂Si ending in CoSi, CoSi at 0.7 Å, Co at 1.4 Å, Co at 1.8 Å, which ranks 1.30 J/m² behind: electron barrier 0.83 eV, hole barrier 1.44 eV, dipole −0.10 eV and work of separation 1.88 J/m², with a bare work function of 4.75 eV for Co₂Si and Si–P nearest across (its joined cell's furthest atom, of Al, moved 1.16 Å)"], "bonding": "shortest distance across 2.11 Å (Co–P, the film's atom first); contacts within 1.17 times their covalent radii and 0.7 Å of both atoms' shortest: Co–P 15.0 per nm² at 2.11–2.65 Å, Co–Al 17.4 per nm² at 2.33–2.74 Å, Si–P 0.8 per nm² at 2.46 Å, Si–Al 1.6 per nm² at 2.51–2.67 Å", "structure": {"cell_A": [[7.727, 0.0, 0.0], [0.0, 16.391, 0.0], [0.0, 0.0, 43.2]], "symbols": "Al P Al P Al P Al P Al P Al P Al P Al P Al P Al P Al P Al P Al P Al P Al P Al P Al P Al P Al P Al P Al P Al P Al P Al P Al P Al P Al P Al P Al P Al P Al P Al P Al P Al P Al P Al P Al P Al P Al P Al P Al P Al P Al P Al P Al P Al P Al P Al P Al P Al P Al P Al P Al P Al P Al P Al P Al P Al P Al P Al P Co Si Si Co Co Co Co Si Si Co Co Co Co Si Si Co Co Co Co Si Si Co Co Co Co Si Si Co Co Co Co Si Si Co Co Co Co Si Si Co Co Co Co Si Si Co Co Co Co Si Si Co Co Co Co Si Si Co Co Co Co Si Si Co Co Co Co Si Si Co Co Co Co Si Si Co Co Co Co Si Si Co Co Co Co Si Si Co Co Co Co Si Si Co Co Co Co Si Si Co Co Co Co Si Si Co Co Co Co Si Si Co Co Co Co Si Si Co Co Co Co Si Si Co Co Co Co Si Si Co Co Co Co Si Si Co Co Co Co Si Si Co Co Co Co Si Si Co Co Co", "substrate_atoms": 120, "positions_from_the_learned_potential_A": [[1.93, 2.33, 7.22], [7.72, 1.22, 6.62], [7.73, 0.0, 8.64], [1.93, 4.1, 8.73], [1.93, 2.72, 10.67], [0.0, 1.34, 10.63], [0.0, 0.0, 12.58], [1.93, 4.1, 12.58], [1.93, 2.73, 14.51], [0.0, 1.37, 14.51], [0.0, 0.0, 16.44], [1.93, 4.1, 16.44], [1.93, 2.73, 18.37], [0.0, 1.37, 18.37], [7.71, 16.38, 20.31], [2.0, 4.06, 20.28], [2.06, 2.76, 22.23], [0.08, 1.45, 22.16], [7.66, 0.52, 24.29], [2.31, 4.07, 24.19], [1.93, 7.79, 7.22], [7.72, 6.69, 6.62], [7.73, 5.47, 8.64], [1.93, 9.56, 8.73], [1.93, 8.18, 10.67], [0.0, 6.81, 10.63], [0.0, 5.46, 12.58], [1.93, 9.56, 12.58], [1.93, 8.2, 14.51], [0.0, 6.83, 14.51], [0.0, 5.46, 16.44], [1.93, 9.56, 16.44], [1.93, 8.2, 18.37], [0.0, 6.83, 18.37], [0.07, 5.36, 20.17], [1.91, 9.65, 20.24], [2.0, 8.12, 21.97], [0.11, 6.74, 21.99], [0.85, 6.02, 24.08], [1.64, 8.79, 24.19], [1.93, 13.25, 7.22], [7.72, 12.15, 6.62], [7.73, 10.93, 8.64], [1.93, 15.03, 8.73], [1.93, 13.64, 10.67], [0.0, 12.27, 10.63], [0.0, 10.93, 12.58], [1.93, 15.02, 12.58], [1.93, 13.66, 14.51], [0.0, 12.29, 14.51], [0.0, 10.93, 16.44], [1.93, 15.02, 16.44], [1.93, 13.66, 18.37], [0.0, 12.29, 18.37], [7.67, 10.97, 20.34], [1.92, 15.03, 20.36], [1.76, 13.69, 22.33], [7.56, 12.3, 22.32], [7.25, 11.48, 24.54], [1.51, 14.9, 24.39], [5.79, 2.33, 7.22], [3.86, 1.22, 6.62], [3.86, 0.0, 8.64], [5.79, 4.1, 8.73], [5.8, 2.72, 10.67], [3.86, 1.34, 10.63], [3.86, 0.0, 12.58], [5.8, 4.1, 12.58], [5.8, 2.73, 14.51], [3.86, 1.37, 14.51], [3.86, 0.0, 16.44], [5.8, 4.1, 16.44], [5.8, 2.73, 18.37], [3.86, 1.37, 18.37], [3.87, 16.39, 20.33], [5.84, 4.11, 20.25], [5.92, 2.84, 22.2], [4.0, 1.45, 22.23], [4.22, 1.48, 24.57], [6.1, 4.02, 24.3], [5.79, 7.79, 7.22], [3.86, 6.69, 6.62], [3.86, 5.47, 8.64], [5.79, 9.56, 8.73], [5.8, 8.18, 10.67], [3.86, 6.81, 10.63], [3.86, 5.46, 12.58], [5.8, 9.56, 12.58], [5.8, 8.2, 14.51], [3.86, 6.83, 14.51], [3.86, 5.46, 16.44], [5.8, 9.56, 16.44], [5.8, 8.2, 18.37], [3.86, 6.83, 18.37], [3.9, 5.42, 20.24], [5.77, 9.59, 20.31], [5.89, 8.07, 22.1], [3.94, 6.78, 22.11], [3.88, 6.15, 24.4], [5.83, 8.92, 24.27], [5.79, 13.25, 7.22], [3.86, 12.15, 6.62], [3.86, 10.93, 8.64], [5.79, 15.03, 8.73], [5.8, 13.64, 10.67], [3.86, 12.27, 10.63], [3.86, 10.93, 12.58], [5.8, 15.02, 12.58], [5.8, 13.66, 14.51], [3.86, 12.29, 14.51], [3.86, 10.93, 16.44], [5.8, 15.02, 16.44], [5.8, 13.66, 18.37], [3.86, 12.29, 18.37], [3.84, 10.97, 20.33], [5.76, 14.99, 20.37], [5.63, 13.69, 22.39], [3.66, 12.26, 22.33], [3.14, 11.0, 24.3], [5.6, 14.84, 24.51], [4.04, 1.67, 36.58], [6.01, 2.73, 36.46], [2.22, 2.78, 35.98], [0.15, 1.66, 35.84], [5.82, 0.57, 35.33], [0.67, 4.01, 34.97], [6.31, 2.9, 34.23], [4.25, 1.79, 34.22], [0.42, 1.81, 33.62], [2.45, 2.91, 33.57], [6.1, 0.76, 32.91], [0.36, 3.81, 32.53], [4.01, 1.67, 31.92], [6.05, 2.77, 31.77], [2.18, 2.77, 31.29], [0.15, 1.66, 31.15], [5.74, 0.54, 30.52], [0.73, 4.04, 30.12], [6.3, 2.9, 29.52], [4.27, 1.84, 29.31], [0.41, 1.81, 28.88], [2.43, 2.9, 28.63], [6.11, 0.83, 28.1], [0.26, 3.8, 27.74], [4.0, 1.69, 26.96], [6.02, 2.79, 26.54], [2.13, 2.75, 26.27], [0.18, 1.65, 26.44], [5.87, 0.26, 25.74], [0.32, 4.05, 25.37], [5.58, 14.78, 36.58], [7.55, 15.85, 36.46], [3.77, 15.89, 35.98], [1.7, 14.77, 35.84], [7.36, 13.68, 35.33], [2.22, 0.73, 34.97], [0.13, 16.02, 34.23], [5.79, 14.91, 34.22], [1.96, 14.92, 33.62], [4.0, 16.02, 33.57], [7.65, 13.87, 32.91], [1.9, 0.53, 32.53], [5.56, 14.78, 31.92], [7.59, 15.88, 31.77], [3.73, 15.88, 31.29], [1.7, 14.78, 31.15], [7.29, 13.63, 30.52], [2.27, 0.8, 30.14], [0.13, 16.02, 29.5], [5.85, 14.91, 29.4], [1.98, 14.91, 28.93], [4.02, 16.04, 28.81], [7.71, 13.82, 28.11], [1.92, 0.51, 27.79], [5.57, 14.73, 27.18], [7.65, 15.89, 27.09], [3.78, 15.88, 26.58], [1.73, 14.68, 26.56], [7.33, 14.01, 25.61], [2.11, 0.43, 25.41], [7.13, 11.5, 36.58], [1.37, 12.57, 36.46], [5.31, 12.61, 35.98], [3.25, 11.49, 35.84], [1.18, 10.4, 35.33], [3.76, 13.85, 34.97], [1.67, 12.74, 34.23], [7.34, 11.63, 34.22], [3.51, 11.64, 33.62], [5.54, 12.74, 33.57], [1.47, 10.59, 32.91], [3.45, 13.64, 32.53], [7.1, 11.51, 31.92], [1.41, 12.6, 31.77], [5.28, 12.6, 31.29], [3.24, 11.5, 31.15], [1.12, 10.39, 30.53], [3.82, 13.88, 30.14], [1.68, 12.75, 29.54], [7.39, 11.67, 29.33], [3.5, 11.65, 28.91], [5.55, 12.73, 28.71], [1.49, 10.68, 28.1], [3.49, 13.68, 27.77], [7.06, 11.58, 27.01], [1.27, 12.5, 26.5], [5.27, 12.7, 26.25], [3.27, 11.61, 26.53], [1.24, 10.23, 25.72], [3.67, 14.05, 25.28], [0.95, 8.23, 36.58], [2.92, 9.29, 36.46], [6.86, 9.33, 35.98], [4.79, 8.22, 35.84], [2.73, 7.13, 35.33], [5.31, 10.57, 34.97], [3.22, 9.46, 34.23], [1.16, 8.35, 34.22], [5.05, 8.36, 33.62], [7.09, 9.47, 33.57], [3.01, 7.32, 32.91], [4.99, 10.36, 32.53], [0.92, 8.23, 31.92], [2.96, 9.32, 31.77], [6.82, 9.33, 31.29], [4.79, 8.22, 31.15], [2.68, 7.04, 30.5], [5.34, 10.62, 30.16], [3.2, 9.45, 29.47], [1.17, 8.35, 29.56], [5.04, 8.35, 28.89], [7.09, 9.5, 28.86], [3.07, 7.31, 28.06], [4.98, 10.33, 27.8], [0.98, 8.34, 27.39], [3.11, 9.34, 26.89], [6.8, 9.4, 26.66], [4.87, 8.03, 26.05], [2.33, 7.4, 25.69], [5.23, 10.56, 25.45], [2.49, 4.95, 36.58], [4.46, 6.01, 36.46], [0.68, 6.05, 35.98], [6.34, 4.94, 35.84], [4.27, 3.85, 35.33], [6.85, 7.29, 34.97], [4.76, 6.18, 34.23], [2.7, 5.07, 34.22], [6.6, 5.08, 33.62], [0.91, 6.19, 33.57], [4.56, 4.04, 32.91], [6.54, 7.09, 32.53], [2.47, 4.95, 31.92], [4.5, 6.04, 31.77], [0.64, 6.05, 31.29], [6.33, 4.94, 31.15], [4.18, 3.81, 30.48], [6.87, 7.31, 30.14], [4.77, 6.16, 29.45], [2.75, 5.07, 29.26], [6.6, 5.1, 28.89], [0.89, 6.19, 28.77], [4.63, 3.95, 28.03], [6.53, 7.13, 27.68], [2.4, 4.96, 27.0], [4.51, 5.94, 26.97], [0.5, 6.09, 26.56], [6.17, 5.84, 25.44], [4.23, 3.92, 25.53], [7.59, 7.96, 25.24]], "relaxed_positions_A": [[1.93, 2.33, 7.22], [7.72, 1.22, 6.62], [7.73, 0.0, 8.64], [1.93, 4.1, 8.73], [1.93, 2.72, 10.67], [0.0, 1.34, 10.63], [0.0, 0.0, 12.58], [1.93, 4.1, 12.58], [1.93, 2.73, 14.51], [0.0, 1.37, 14.51], [0.0, 0.0, 16.44], [1.93, 4.1, 16.44], [1.93, 2.73, 18.37], [0.0, 1.37, 18.37], [7.7, 16.39, 20.32], [1.99, 4.06, 20.28], [2.06, 2.74, 22.22], [0.06, 1.46, 22.18], [7.66, 0.58, 24.34], [2.31, 4.05, 24.2], [1.93, 7.79, 7.22], [7.72, 6.69, 6.62], [7.73, 5.47, 8.64], [1.93, 9.56, 8.73], [1.93, 8.18, 10.67], [0.0, 6.81, 10.63], [0.0, 5.46, 12.58], [1.93, 9.56, 12.58], [1.93, 8.2, 14.51], [0.0, 6.83, 14.51], [0.0, 5.46, 16.44], [1.93, 9.56, 16.44], [1.93, 8.2, 18.37], [0.0, 6.83, 18.37], [0.07, 5.37, 20.19], [1.9, 9.64, 20.24], [2.0, 8.13, 22.0], [0.11, 6.73, 22.03], [0.85, 5.99, 24.12], [1.58, 8.79, 24.24], [1.93, 13.25, 7.22], [7.72, 12.15, 6.62], [7.73, 10.93, 8.64], [1.93, 15.03, 8.73], [1.93, 13.64, 10.67], [0.0, 12.27, 10.63], [0.0, 10.93, 12.58], [1.93, 15.02, 12.58], [1.93, 13.66, 14.51], [0.0, 12.29, 14.51], [0.0, 10.93, 16.44], [1.93, 15.02, 16.44], [1.93, 13.66, 18.37], [0.0, 12.29, 18.37], [7.67, 10.97, 20.35], [1.91, 15.03, 20.37], [1.76, 13.68, 22.34], [7.56, 12.29, 22.33], [7.22, 11.5, 24.58], [1.5, 14.87, 24.46], [5.79, 2.33, 7.22], [3.86, 1.22, 6.62], [3.86, 0.0, 8.64], [5.79, 4.1, 8.73], [5.8, 2.72, 10.67], [3.86, 1.34, 10.63], [3.86, 0.0, 12.58], [5.8, 4.1, 12.58], [5.8, 2.73, 14.51], [3.86, 1.37, 14.51], [3.86, 0.0, 16.44], [5.8, 4.1, 16.44], [5.8, 2.73, 18.37], [3.86, 1.37, 18.37], [3.87, 16.39, 20.34], [5.83, 4.12, 20.24], [5.9, 2.86, 22.2], [4.0, 1.44, 22.23], [4.12, 1.39, 24.59], [6.08, 4.04, 24.31], [5.79, 7.79, 7.22], [3.86, 6.69, 6.62], [3.86, 5.47, 8.64], [5.79, 9.56, 8.73], [5.8, 8.18, 10.67], [3.86, 6.81, 10.63], [3.86, 5.46, 12.58], [5.8, 9.56, 12.58], [5.8, 8.2, 14.51], [3.86, 6.83, 14.51], [3.86, 5.46, 16.44], [5.8, 9.56, 16.44], [5.8, 8.2, 18.37], [3.86, 6.83, 18.37], [3.89, 5.43, 20.25], [5.77, 9.58, 20.3], [5.88, 8.06, 22.1], [3.93, 6.78, 22.13], [3.84, 6.11, 24.41], [5.82, 8.9, 24.28], [5.79, 13.25, 7.22], [3.86, 12.15, 6.62], [3.86, 10.93, 8.64], [5.79, 15.03, 8.73], [5.8, 13.64, 10.67], [3.86, 12.27, 10.63], [3.86, 10.93, 12.58], [5.8, 15.02, 12.58], [5.8, 13.66, 14.51], [3.86, 12.29, 14.51], [3.86, 10.93, 16.44], [5.8, 15.02, 16.44], [5.8, 13.66, 18.37], [3.86, 12.29, 18.37], [3.83, 10.96, 20.33], [5.77, 14.99, 20.37], [5.63, 13.68, 22.38], [3.66, 12.27, 22.31], [3.22, 11.07, 24.33], [5.6, 14.8, 24.55], [4.06, 1.67, 36.65], [6.03, 2.74, 36.52], [2.24, 2.78, 36.04], [0.17, 1.66, 35.9], [5.84, 0.57, 35.39], [0.69, 4.02, 35.03], [6.33, 2.91, 34.29], [4.27, 1.8, 34.28], [0.44, 1.81, 33.68], [2.47, 2.91, 33.63], [6.12, 0.76, 32.97], [0.38, 3.81, 32.59], [4.03, 1.68, 31.98], [6.07, 2.77, 31.83], [2.2, 2.77, 31.35], [0.17, 1.67, 31.22], [5.75, 0.54, 30.57], [0.75, 4.05, 30.17], [6.31, 2.91, 29.59], [4.29, 1.84, 29.35], [0.41, 1.82, 28.94], [2.43, 2.89, 28.68], [6.12, 0.84, 28.14], [0.26, 3.8, 27.8], [4.0, 1.71, 27.01], [6.04, 2.8, 26.56], [2.13, 2.75, 26.28], [0.18, 1.67, 26.5], [5.84, 0.25, 25.78], [0.29, 4.03, 25.43], [5.6, 14.79, 36.65], [7.57, 15.85, 36.52], [3.79, 15.89, 36.04], [1.72, 14.78, 35.9], [7.38, 13.69, 35.39], [2.24, 0.74, 35.03], [0.15, 16.02, 34.29], [5.81, 14.91, 34.28], [1.98, 14.92, 33.68], [4.02, 16.03, 33.63], [7.67, 13.88, 32.97], [1.92, 0.53, 32.59], [5.58, 14.79, 31.98], [7.61, 15.88, 31.83], [3.75, 15.89, 31.35], [1.72, 14.78, 31.22], [7.3, 13.63, 30.58], [2.29, 0.81, 30.18], [0.14, 16.03, 29.56], [5.87, 14.91, 29.43], [1.99, 14.93, 28.98], [4.04, 16.03, 28.88], [7.72, 13.83, 28.17], [1.93, 0.53, 27.84], [5.58, 14.7, 27.2], [7.63, 15.9, 27.09], [3.78, 15.9, 26.66], [1.71, 14.7, 26.65], [7.33, 13.96, 25.67], [2.09, 0.4, 25.49], [7.15, 11.51, 36.65], [1.39, 12.57, 36.52], [5.33, 12.62, 36.04], [3.27, 11.5, 35.9], [1.2, 10.41, 35.39], [3.78, 13.85, 35.03], [1.69, 12.74, 34.29], [7.36, 11.63, 34.28], [3.53, 11.65, 33.68], [5.56, 12.75, 33.63], [1.49, 10.6, 32.97], [3.47, 13.65, 32.59], [7.12, 11.51, 31.98], [1.43, 12.6, 31.83], [5.3, 12.61, 31.35], [3.26, 11.5, 31.22], [1.12, 10.39, 30.58], [3.84, 13.88, 30.18], [1.69, 12.76, 29.6], [7.41, 11.69, 29.37], [3.51, 11.65, 28.96], [5.55, 12.72, 28.74], [1.51, 10.66, 28.16], [3.5, 13.69, 27.8], [7.06, 11.6, 27.07], [1.29, 12.51, 26.57], [5.27, 12.69, 26.19], [3.28, 11.64, 26.59], [1.25, 10.25, 25.75], [3.62, 14.11, 25.33], [0.97, 8.23, 36.65], [2.94, 9.29, 36.52], [6.88, 9.34, 36.04], [4.81, 8.22, 35.9], [2.75, 7.13, 35.39], [5.33, 10.57, 35.03], [3.24, 9.46, 34.29], [1.18, 8.35, 34.28], [5.07, 8.37, 33.68], [7.11, 9.47, 33.63], [3.03, 7.32, 32.97], [5.01, 10.37, 32.59], [0.94, 8.23, 31.98], [2.98, 9.33, 31.83], [6.84, 9.33, 31.35], [4.81, 8.22, 31.22], [2.69, 7.04, 30.55], [5.36, 10.63, 30.2], [3.22, 9.46, 29.53], [1.19, 8.36, 29.58], [5.06, 8.36, 28.96], [7.1, 9.5, 28.91], [3.11, 7.34, 28.09], [4.99, 10.33, 27.85], [1.01, 8.32, 27.42], [3.15, 9.34, 26.86], [6.85, 9.43, 26.71], [4.91, 8.0, 26.05], [2.31, 7.38, 25.72], [5.22, 10.52, 25.5], [2.51, 4.95, 36.65], [4.48, 6.02, 36.52], [0.7, 6.06, 36.04], [6.36, 4.94, 35.9], [4.29, 3.85, 35.39], [6.87, 7.29, 35.03], [4.78, 6.19, 34.29], [2.72, 5.08, 34.28], [6.62, 5.09, 33.68], [0.93, 6.19, 33.63], [4.58, 4.04, 32.97], [6.56, 7.09, 32.59], [2.49, 4.95, 31.98], [4.52, 6.05, 31.83], [0.66, 6.05, 31.35], [6.35, 4.95, 31.22], [4.18, 3.81, 30.54], [6.89, 7.31, 30.17], [4.78, 6.15, 29.51], [2.77, 5.07, 29.29], [6.61, 5.1, 28.94], [0.9, 6.19, 28.81], [4.64, 3.96, 28.09], [6.53, 7.15, 27.71], [2.41, 4.94, 27.04], [4.53, 5.93, 26.99], [0.48, 6.04, 26.61], [6.17, 5.86, 25.43], [4.24, 3.9, 25.59], [7.56, 7.94, 25.3]], "largest_force_eV_per_A": 0.03}, "notes_on_the_results": {"warnings": ["The joined cell has rearranged, moving an atom of Al in AlP by 1.5 Å and an atom of Co in Co₂Si by 1.3 Å, and another search could end elsewhere.", "The crystals have begun to react or mix, and the values include that. These atoms have lost at least half of their shortest bonds to their own crystal, and are bonded to the other: 1 Al of AlP (from P to Co).", "Co₂Si relaxed to a volume 6% under that of the measured structure from which it started."]}, "run_times": ["structure search with the learned potential PET-MAD and D3 (270 atoms): 1,170 s on 16 vCPUs (AMD EPYC).", "r²SCAN+rVV10 potentials and edges of a bulk crystal in our DFT code (2 atoms): 12 s on 16 vCPUs (AMD EPYC).", "HSE06 band edges of a bulk crystal in our DFT code (2 atoms): 4 s on 16 vCPUs (AMD EPYC).", "r²SCAN+rVV10 relaxation of a slab in our DFT code, 7 runs (120 to 270 atoms): 75 to 1,071 s each on 16 vCPUs (AMD EPYC, Intel Xeon).", "r²SCAN+rVV10 single point of a slab in our DFT code, 7 runs (120 to 270 atoms): 95 to 593 s each on 16 vCPUs (AMD EPYC)."]}